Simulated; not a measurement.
{"material": "amorphous Ge₂₀In₂₀Te₆₀", "nominal_atomic_percent": {"Ge": 20.0, "In": 20.0, "Te": 60.0}, "how_its_cells_were_made": "A learned potential (a NEP) cooled 6 melts of about 100 atoms (starting temperature 1200 K) at 0.7 to 2.1 K/ps, under 0.3 GPa, and another, PET-MAD, annealed them. VASP, in r²SCAN+rVV10 without spin, then relaxed each glass's atoms and volume at 0 K. The melts were cooled under a load, which was chosen to bring six trial glasses near their measured densities. So fast a quench leaves more disorder than a real glass has, and the composition may really crystallise or unmix.", "cell": "Number 5 of 6. One cell's values scatter about the glass's.", "atoms_in_the_cell": {"Ge": 20, "In": 20, "Te": 60}, "structure": {"method": "A learned potential's quench, last relaxed in r²SCAN+rVV10 by our DFT code.", "cubic_cell_side_angstrom": 14.85, "positions_angstrom": {"Ge": [[0.62, 11.06, 3.01], [14.37, 14.08, 9.88], [11.89, 10.14, 4.63], [6.01, 5.99, 2.79], [8.76, 6.32, 0.15], [4.65, 0.21, 7.1], [2.16, 10.67, 13.67], [8.13, 10.64, 7.01], [4.98, 5.88, 14.01], [10.31, 12.13, 1.19], [7.46, 6.85, 7.02], [4.68, 9.24, 7.39], [12.04, 5.85, 9.28], [1.97, 11.49, 6.48], [8.98, 13.5, 4.58], [11.97, 4.94, 13.69], [13.06, 4.64, 2.95], [12.08, 1.14, 2.64], [14.62, 13.45, 2.66], [6.59, 3.51, 5.46]], "In": [[7.04, 12.95, 10.07], [11.27, 2.2, 10.83], [4.26, 6.22, 10.3], [1.49, 2.69, 9.12], [1.98, 5.71, 2.28], [10.64, 12.46, 9.48], [6.54, 13.31, 0.11], [13.04, 14.25, 6.24], [3.63, 14.37, 11.57], [8.28, 4.36, 10.77], [14.63, 0.18, 12.43], [5.13, 11.96, 3.87], [0.66, 1.88, 1.34], [3.39, 5.23, 6.49], [5.18, 1.91, 1.53], [10.21, 3.41, 6.67], [2.45, 10.93, 10.12], [12.91, 9.36, 0.4], [14.08, 8.04, 11.7], [6.88, 9.62, 0.19]], "Te": [[4.29, 14.69, 3.84], [8.5, 11.63, 13.89], [10.97, 3.5, 1.9], [13.21, 4.34, 11.15], [4.83, 11.89, 7.11], [1.65, 13.38, 13.7], [12.63, 12.09, 14.72], [3.31, 7.9, 12.41], [7.69, 0.07, 2.23], [5.6, 4.11, 11.59], [0.85, 9.35, 0.94], [14.41, 9.71, 5.03], [2.8, 3.5, 0.58], [13.3, 1.63, 14.41], [11.66, 7.82, 13.17], [7.01, 1.04, 5.97], [1.97, 1.99, 11.77], [5.3, 7.67, 5.36], [12.16, 6.42, 4.78], [6.09, 8.23, 9.37], [7.8, 11.03, 4.12], [11.09, 14.28, 11.69], [1.83, 5.56, 8.98], [8.77, 13.3, 7.49], [8.35, 14.85, 11.93], [14.5, 2.64, 3.9], [4.11, 7.39, 1.52], [9.1, 2.22, 8.97], [2.87, 10.22, 4.2], [1.97, 13.59, 9.08], [6.91, 4.37, 0.77], [13.33, 8.04, 9.03], [0.74, 14.19, 5.09], [1.27, 6.14, 4.94], [10.07, 14.83, 0.76], [13.19, 12.18, 8.37], [2.87, 2.23, 6.73], [5.59, 0.59, 9.64], [2.3, 14.25, 1.67], [2.13, 9.03, 8.06], [1.1, 6.33, 12.9], [10.89, 1.05, 5.25], [7.92, 7.98, 2.19], [9.7, 3.42, 13.03], [12.75, 4.56, 7.05], [8.7, 4.96, 4.85], [8.76, 10.56, 10.18], [9.58, 6.6, 9.68], [7.04, 7.53, 13.12], [14.29, 5.84, 1.01], [0.12, 10.73, 11.78], [4.56, 3.64, 3.87], [5.45, 0.68, 13.66], [11.63, 12.64, 4.02], [11.36, 8.5, 2.65], [4.73, 11.33, 0.93], [10.64, 9.54, 6.82], [13.71, 1.41, 8.53], [6.01, 4.62, 7.77], [4.8, 11.58, 11.58]]}}, "density": {"method": "The volume that VASP's r²SCAN+rVV10 gave after the learned potential's quench.", "known_error": "It was about 4% under the measured density in 32 chalcogenide glasses and films.", "g_per_cm3": 5.78}, "thermal_conductivity": {"method": "Calculated by the harmonic theory of Allen and Feldman, in r²SCAN+rVV10 without spin, by our plane-wave PAW DFT code. That relaxed the cell's atoms again at its volume, to 0.003 eV/Å, and found its force constants by perturbation theory, at 300 eV and Γ. They were interpolated to 4×4×4 wavevectors. The long-ranged forces of the Born charges are left out in this cell, and the levels there are smeared by 0.05 eV. A mode's diffusivity sums its couplings to the others by the heat flux, and we gave that sum's delta function a Gaussian's standard deviation of 0.31 meV, which is four spacings of the lower half of the modes. The modes have Bose–Einstein statistics, and the structure is frozen at every temperature. Anharmonicity, the long free paths of sound waves, any electrons' heat and a film's interfaces are left out.", "known_error": "It usually reads low, and it failed its check on changes. For about 35 chalcogenide glasses and films at room temperature, it gave a median of about 0.75 of the measured value, and 0.6 to 1.15 for eight in ten. Most bulk selenides read about 0.7, as did Ge₂Sb₂Te₅, the best-measured film, while one laboratory's films and two Te-rich glasses mostly read high. It followed the changes among bulk Ge–Ga–Se glasses, but among like tellurides it did worse than assuming none. Other temperatures are unchecked, and many such glasses soften or crystallise below 600 K.", "at_300_k_w_per_m_k": 0.147, "along_x_y_and_z_at_300_k_w_per_m_k": [0.145, 0.14, 0.155], "by_temperature_w_per_m_k": {"100 K": 0.138, "150 K": 0.143, "200 K": 0.145, "250 K": 0.146, "300 K": 0.147, "400 K": 0.148, "500 K": 0.148, "600 K": 0.148}, "notes_on_the_results": {"cautions": ["Its response to a field was very uneven, or off by over 10% by the program's estimate, so it was run again without the field."]}}, "notes_on_the_results": {"remarks": ["2 of the 6 melts showed Bragg peaks at first, and ended amorphous only when cooled again, faster."]}, "run_times": ["r²SCAN+rVV10 relaxation, perturbation theory with a field and Allen–Feldman sums in our DFT code (100 atoms): 2,694 s on 16 vCPUs (AMD EPYC).", "r²SCAN+rVV10 relaxation, perturbation theory and Allen–Feldman sums in our DFT code (100 atoms): 2,640 s on 16 vCPUs (AMD EPYC)."]}